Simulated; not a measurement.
{"fragment": "CH2CHCHCH2", "formula": "C4H6", "face": "Rh(111)", "about": "Part of a network of reactions for the thermal atomic layer deposition of Rh on itself. The slab was cut from the crystal at rev-vdW-DF2's lattice (a = 3.811 Å), and is 6.6 Å thick, with its lowest 50% of atoms held. In rev-vdW-DF2's tests of this slab with Cl, CO and an adatom, a finer k-mesh than the energies' moved an energy of adsorption by up to 0.01 eV (0.6%), a wider cell (where the site was the same) by 0.04 eV (2.1%), and more held layers by 0.06 eV (3.0%), where the percentages are of those energies' mean size. The clean slab has no moment in rev-vdW-DF2, but r²SCAN+rVV10 has a magnetic state that is 3 meV an atom lower, which isn't used.", "method": "Plane-wave PAW DFT. rev-vdW-DF2 made the structures and vibrations, from starts that learned potentials proposed, and r²SCAN+rVV10, optB88-vdW and RPBE are single points on those structures. optB88-vdW is close kin to rev-vdW-DF2, so their agreement shows little, and RPBE has no dispersion, so it binds large fragments too weakly. A star marks what is adsorbed. Each fragment is alone in its cell on a clean face, where a film that grows is crowded and rough. Energies are electronic, with no zero-point energy unless they say so. The slab is Rh64, with its lowest 32 atoms held, in a cell of 1.01 nm² by 22.5 Å, with a dipole correction. Its k-mesh is 2×2 shifted for structures and 3×3 shifted for energies, which are extrapolated from a Gaussian smearing of 0.2 eV. Each energy had a search for lower electronic states. rev-vdW-DF2's also tested for a magnet, and the other methods have spin only where it found one. Free molecules and solids were relaxed in rev-vdW-DF2 too, in cells and meshes of their own, and each method has one cutoff for them and the slab. Atoms count as bonded within 1.22 times the sum of their covalent radii plus 0.1 Å, and hollows of different stacking aren't told apart. Wavenumbers are with the slab held still, so by the reduced mass the stretch of a bond to one of its atoms is too low, by up to about half where that atom is much the lighter.", "search": "The learned potential PET-MAD relaxed 112 starts, which were made by docking it at random sites. It then tried 64 changes to the lowest. Another learned potential relaxed 144 more starts. DFT relaxed 5 of the proposed structures.", "known_errors": ["Against 9 binding energies of H, O and small molecules on Ru, Rh and Ir, derived from measurements, the mean absolute error was 0.33 eV (29% of the mean size) in rev-vdW-DF2, 0.49 (43%) in r²SCAN+rVV10, 0.33 (29%) in optB88-vdW and 0.29 (25%) in RPBE. In rev-vdW-DF2, all of them were too strong. RPBE's error is mostly that of NH₃ and two alkanes, which it binds too weakly or not at all. In rev-vdW-DF2, 7 differences between them of over 0.2 eV (0.61 on average) were 25% off, and 100% had the right sign. So rev-vdW-DF2 missed our pass mark (0.2 eV and 25%, with differences under 50% off and 85% right in sign). Trends between faces are barely tested. No measured case had a halogen, a precursor or a large ligand, or was on Mo or a compound.", "A random 75 early fragments were searched again, about three times as hard and from another seed. In rev-vdW-DF2 that found a state over 0.1 eV lower (3% of a mean formation energy) in 6 of them, by at most 0.8 eV. The larger ones among them had had about 50 to 65 starts on PET-MAD, where later ones have 112."], "adsorption_energy_eV": {"reaction": "CH2CHCHCH2(g) → CH2CHCHCH2*", "rev-vdW-DF2": -2.32, "r²SCAN+rVV10": -2.73, "optB88-vdW": -2.23, "RPBE": -0.99, "range": "1.74 eV, 84% of their mean size (0.50 eV without RPBE)", "signs": "agree"}, "formation_energy_eV": {"reaction": "4 CH4(g) → CH2CHCHCH2* + 5 H2(g)", "rev-vdW-DF2": 2.45, "r²SCAN+rVV10": 2.62, "optB88-vdW": 2.47, "RPBE": 4.08, "range": "1.63 eV, 56% of their mean size (0.17 eV without RPBE)", "signs": "agree"}, "desorption": {"about": "Whole, by detailed balance with an ideal gas, assuming that every collision sticks with no barrier, on 15 sites a nm². It may react sooner. The adsorbate's atoms vibrate harmonically on a rigid slab, with imaginary modes and those under 50 cm⁻¹ raised to that, which understates the entropy of what is loosely bound.", "°C": [200, 300, 400], "rev-vdW-DF2_zero_point_change_on_adsorbing_eV": 0.04, "free_energy_of_adsorption_at_10_Pa_eV": {"rev-vdW-DF2": [-0.95, -0.68, -0.4], "r²SCAN+rVV10": [-1.36, -1.08, -0.81], "optB88-vdW": [-0.86, -0.58, -0.31], "RPBE": [0.37, 0.65, 0.93]}, "log10_rate_constant_per_s": {"rev-vdW-DF2": [-6.1, -1.9, 1.0], "r²SCAN+rVV10": [-10.5, -5.5, -2.1], "optB88-vdW": [-5.2, -1.1, 1.6], "RPBE": [8.0, 9.7, 10.9], "range": [18.5, 15.2, 13.0], "range_without_RPBE": [5.3, 4.4, 3.7]}}, "in_rev-vdW-DF2": {"bonded": "C to 1 Rh (×4)", "bonds_to_the_slab_Å": {"C1–Rh(s)": [2.17], "C4–Rh(s)": [2.17], "C6–Rh(s)": [2.17], "C8–Rh(s)": [2.17]}, "own_bonds_Å": {"C1–C4": 1.42, "C4–C6": 1.46, "C6–C8": 1.42}, "bader_charge_e": -0.07, "bader_charges_e": {"C1": -0.1, "C4": -0.07, "C6": -0.07, "C8": -0.1}, "work_function_eV": {"clean": 5.43, "with_it": 4.62}, "d_band_centre_of_the_bonded_atoms_when_clean_eV": -1.77, "largest_move_of_a_slab_atom_Å": 0.21, "wavenumbers_cm-1": "78 94 116 276 331 350 393 488 501 720 743 851 854 885 909 921 979 1173 1178 1179 1280 1394 1432 1466 2987 2999 3001 3002 3089 3091", "poses_and_their_eV_above_it_on_the_structures_mesh": [["C to 1 Rh (×4)", 0.0], ["C to 1 Rh (×3); C to 2 Rh", 0.05], ["C to 1 Rh (×4)", 0.06]], "structure_Å": "C1 0.00 0.00 2.27; H2 0.00 1.04 2.59; H3 -0.92 -0.55 2.49; C4 1.23 -0.70 2.21; H5 2.16 -0.17 2.44; C6 1.31 -2.16 2.22; H7 0.38 -2.70 2.45; C8 2.54 -2.87 2.28; H9 2.54 -3.91 2.60; H10 3.46 -2.32 2.49; Rh(s) 0.58 -0.23 0.20; Rh(s) 1.95 -2.65 0.20"}, "run_times": ["a search for a fragment's poses with the learned potential PET-MAD (74 atoms): 779 s on 16 vCPUs (Intel Xeon).", "relaxations with a learned potential, and not DFT (74 atoms): 23 s on one shared H100.", "rev-vdW-DF2 relaxation of a slab, 6 runs (64 to 74 atoms): 27 to 270 s each on 16 vCPUs (AMD EPYC, Intel Xeon).", "rev-vdW-DF2 single point on a slab, with a search for lower electronic states, 4 runs (64 to 74 atoms): 21 to 295 s each on 16 vCPUs (AMD EPYC).", "r²SCAN+rVV10 single point on a slab, with a search for lower electronic states, 2 runs (64 to 74 atoms): 103 to 211 s each on 16 vCPUs (AMD EPYC, Intel Xeon).", "optB88-vdW single point on a slab, with a search for lower electronic states, 2 runs (64 to 74 atoms): 43 to 136 s each on 16 vCPUs (AMD EPYC, Intel Xeon).", "RPBE single point on a slab, with a search for lower electronic states, 2 runs (64 to 74 atoms): 26 to 48 s each on 16 vCPUs (AMD EPYC).", "rev-vdW-DF2 force constants of an adsorbate by finite differences in the DFT code, 2 runs (74 atoms): 384 to 993 s each on 16 vCPUs (AMD EPYC)."]}